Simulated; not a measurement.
{"formula": "CsRb2CuO2", "space_group": "I4/mmm", "property": "orbital make-up of the electronic states", "method": {"name": "r²SCAN+rVV10, with Löwdin's projections of the states", "program": "our DFT code", "known_error": "In our tests on 61 crystals, our DFT code and VASP agreed within 0.05 eV on a centre and 1 point on a share nine times in ten, but another choice of orbitals often changes a share by 10 to 60% of itself, and typically moves a centre by 0.1 eV, or by 0.3 for an early metal's d and 0.7 for a metal's p."}, "notes": ["Our DFT code projects the states on free atoms' orbitals, made orthogonal by Löwdin's method, and our own script averages over energy, so counts and shares are approximate.", "A shell's centre is the mean energy of the middle 80% of its filled states, over all its element's atoms, and its marks are the means around their 10% and 90% points. Its count includes its share of the bonds, so a formally empty shell has one too.", "What a shell has below the lowest energy that is counted, as in the 2s bands of N, O and F, is left out, so its count can be short.", "Energies are from the valence-band top, and states are counted down to −12 eV, or −17 for Cs 5p and Rb 4p. A shell may have gaps between its marks, so its centre is a mean and needn't be a level. Weight in a distant band can pull a mark far out, and the centre too.", "The shares of the highest filled and the lowest empty state are means over any states that are degenerate with them. Those within 0.3 eV can differ, since a flatter band nearby can outweigh that state.", "The empty d shell of Cs isn't projected on, so the other atoms' shares take in part of that weight.", "These states are calculated without spin–orbit coupling, which would split Cs 5p and Rb 4p.", "The remaining notes are on the crystal's structure and ground state.", "r²SCAN binds monovalent Cu in oxides too weakly against divalent Cu and the metal, by about 0.1 eV for each Cu atom in our test against measurement. So it makes Cu₂O unstable against CuO and Cu, though the real one is stable.", "r²SCAN+rVV10 puts Cu's and Ag's filled d levels too high, so such a compound's gap is typically 0.8 to 1.5 eV too narrow, and can close."], "caution": "Some of these results are doubtful; see the notes after them.", "values": {"filled_shells": {"Cs 5p": {"electrons_per_atom": 5.9, "centre_eV": -10.27, "lower_mark_eV": -10.7, "upper_mark_eV": -10.2}, "Rb 4p": {"electrons_per_atom": 5.9, "centre_eV": -11.41, "lower_mark_eV": -11.8, "upper_mark_eV": -10.8}, "Cu 3d": {"electrons_per_atom": 9.5, "centre_eV": -1.87, "lower_mark_eV": -3.5, "upper_mark_eV": -0.2}, "O 2p": {"electrons_per_atom": 5.3, "centre_eV": -2.31, "lower_mark_eV": -4.0, "upper_mark_eV": -0.2}}, "shares_within_0.3_eV_of_the_valence_band_top_percent": {"O 2p": 50, "Cu 3d": 46, "the rest": 5}, "shares_within_0.3_eV_of_the_conduction_band_bottom_percent": {"Cu 3d": 10, "O 2p": 9, "the rest": 81}, "shares_of_the_highest_filled_state_percent": {"O 2p": 55, "Cu 3d": 42, "the rest": 4}, "shares_of_the_lowest_empty_state_percent": {"Cu 3d": 16, "O 2p": 4, "the rest": 81}}, "structure": {"cell": {"a": 5.003, "c": 11.862}, "sites": [["Cs", "2a", 0, 0, 0], ["Rb", "4d", 0, 0.5, 0.25], ["Cu", "2b", 0, 0, 0.5], ["O", "4e", 0, 0, 0.3501]], "relaxed_in": "r²SCAN+rVV10", "starting_structure": "a calculated one, made by putting other elements into a structure from the Materials Project or the Crystallography Open Database and relaxing it with the learned potential PET-OMat"}, "ground_state": {"method": "r²SCAN+rVV10", "program": "our DFT code", "energy_above_hull_meV_per_atom": 35, "magnetic_order": "none"}, "notes_on_the_results": {"notes": ["The highest energy at which Cs 5p holds most of the states is −10.14 eV, and the next band begins 5.60 eV above that. The highest energy at which Rb 4p holds most of the states is −10.74 eV, and the next band begins 0.20 eV above that.", "The rest of the states lies in shells that aren't named, such as most elements' outer s, or in no orbital, as between the atoms. At the conduction-band bottom it is so large that the named shells are a poor description. Most metals' empty p shells aren't projected on, so their neighbours' counts and shares take in part of that weight.", "The remaining notes are on the crystal's structure and ground state.", "The crystal's relaxation began in space group I4mm with 6 atoms in the primitive cell, and ended within 0.03 Å of the higher symmetry of space group I4/mmm."]}, "run_times": {"this_property": ["Our DFT code, r²SCAN+rVV10 single point with density of states (6 atoms, 6×6×6 k-mesh, 12×12×12 k-mesh for the density of states): 12 s on 16 vCPUs (AMD EPYC)."]}}